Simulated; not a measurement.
{"formula": "NaC4N3", "space_group": "P-1", "property": "effective masses", "method": {"name": "r²SCAN without spin–orbit coupling or phonons, as the bare bands' conductivity masses, averaged over each edge's carriers at 300 K", "program": "The DFT code and BoltzTraP2 26.3.1"}, "notes": ["A carrier's mass is the harmonic mean over directions.", "The distance to the next band is the least at one k-point, among the states within 0.1 eV of the edge.", "A density-of-states mass gives the effective density of states at 300 K, and can lie under the conductivity mass where a band isn't parabolic.", "Coordinates of k are in the reciprocal axes of the conventional cell.", "The remaining notes are on the crystal's structure and ground state.", "The gap in r²SCAN is typically 20 to 30% too narrow, by our tests."], "caution": "Some of these results are doubtful; see the notes after them.", "structure": {"cell": {"a": 3.693, "b": 7.672, "c": 9.248, "alpha": 73.89, "beta": 90, "gamma": 80.22}, "sites": [["Na", "2i", 0.1792, 0.1517, 0.3409], ["C", "2i", 0.2345, 0.2299, 0.9494], ["C", "2i", 0.2516, 0.1825, 0.7003], ["C", "2i", 0.2871, 0.2926, 0.7945], ["C", "2i", 0.3585, 0.4706, 0.7334], ["N", "2i", 0.1901, 0.182, 0.0774], ["N", "2i", 0.2235, 0.0913, 0.6206], ["N", "2i", 0.4161, 0.6196, 0.684]], "relaxed_in": "r²SCAN", "starting_structure": "a calculated one from the Materials Project"}, "values": {"electron_mass_mₑ": 6.0, "electron_masses_by_direction_mₑ": {"at 27° from [11−1]": 3.3, "at 19° from c": 7.2, "at 20° from the normal to the bc plane": 17}, "electron_density_of_states_mass_mₑ": 9.2, "effective_density_of_conduction_states_at_300_K_per_cm3": 7e+20, "conduction_bottom_at": "near k = (0.06, 0.21, −0.3)", "distance_to_the_next_conduction_band_eV": 0.01, "hole_mass_mₑ": 7.6, "hole_masses_by_direction_mₑ": {"at 2° from a": 4.1, "at 11° from [011]": 9.1, "at 6° from [01−1]": 24}, "hole_density_of_states_mass_mₑ": 6.8, "effective_density_of_valence_states_at_300_K_per_cm3": 4.4e+20, "valence_top_at": "Γ", "distance_to_the_next_valence_band_eV": 0.0}, "ground_state": {"method": "r²SCAN", "program": "dft", "energy_above_hull_meV_per_atom": 304, "magnetic_order": "none"}, "notes_on_the_results": {"on_the_method": {"known_error": "We have no test on bands as narrow as its electrons' and holes', whose masses depend strongly on the functional, and whose real carriers often hop as small polarons."}}, "run_times": {"this_property": ["r²SCAN single point with band energies, 5 runs (16 atoms, 36 k-points): from 7 s (bands at 121 k-points) to 12 s (bands at 320 k-points) on 16 vCPUs (AMD EPYC), summing to 50 s.", "r²SCAN single point with band energies (16 atoms, 36 k-points, bands at 1 k-point): 11 s on 4 vCPUs (AMD EPYC).", "BoltzTraP2, band interpolation and Boltzmann transport (16 atoms, 6 bands, 661 irreducible k-points): 9 s on 4 vCPUs (Intel Xeon).", "Together these used 15 vCPU-minutes."]}}